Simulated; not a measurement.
{"material": "amorphous Si₆₃Mg₂₄B₁₃ oxide", "nominal_atomic_percent": {"B": 4.82, "Mg": 8.91, "O": 62.89, "Si": 23.38}, "how_its_cells_were_made": "The learned potential PET-MAD-S 1.6 cooled 6 melts of about 99 atoms (starting temperature 4100 to 4500 K) at 110 to 120 K/ps, with its pressure corrected to DFT's, to 45% of their starting temperature, and then to 300 K in a few ps. VASP, in r²SCAN+rVV10 without spin, then relaxed each glass's atoms and volume at 0 K. Springs kept the hot anions from pairing. So fast a quench leaves more disorder than a real glass has, and the composition may really crystallise or unmix.", "cell": "Number 3 of 6. One cell's values scatter about the glass's.", "atoms_in_the_cell": {"B": 4, "Mg": 9, "O": 63, "Si": 24}, "structure": {"method": "A learned potential's quench, last relaxed in r²SCAN+rVV10 by our DFT code.", "cubic_cell_side_angstrom": 10.89, "positions_angstrom": {"B": [[0.97, 2.45, 7.6], [8.73, 4.02, 2.71], [4.57, 4.47, 0.76], [5.73, 7.76, 8.18]], "Mg": [[3.88, 3.52, 8.87], [9.69, 0.9, 8.31], [10.55, 3.45, 10.24], [7.97, 10.43, 1.81], [7.19, 10.66, 9.24], [0.6, 2.93, 2.22], [5.55, 3.29, 6.02], [7.4, 1.56, 3.91], [1.56, 2.0, 4.9]], "O": [[8.5, 3.09, 3.6], [8.36, 5.86, 8.15], [4.59, 8.42, 8.51], [0.24, 1.27, 3.64], [0.4, 7.13, 2.86], [4.46, 6.45, 5.39], [2.9, 6.54, 7.33], [5.67, 5.21, 0.53], [8.58, 10.29, 7.69], [0.42, 5.24, 4.72], [0.35, 5.93, 7.19], [7.89, 6.36, 10.73], [1.86, 4.96, 9.1], [4.33, 4.34, 7.14], [6.83, 7.96, 4.47], [6.87, 6.87, 2.15], [8.71, 7.94, 6.29], [9.46, 4.22, 6.34], [5.62, 2.94, 9.37], [2.21, 3.04, 3.4], [10.28, 5.36, 10.02], [5.34, 0.02, 9.07], [4.62, 10.71, 3.95], [9.47, 8.28, 8.91], [0.08, 9.49, 4.1], [7.96, 1.55, 9.0], [2.92, 10.42, 8.06], [3.64, 4.54, 10.62], [10.78, 8.35, 0.22], [9.09, 6.6, 4.06], [2.27, 7.81, 4.52], [10.15, 10.54, 1.76], [2.47, 9.03, 10.81], [10.35, 2.02, 0.7], [8.17, 3.92, 9.8], [3.38, 1.12, 5.91], [8.67, 0.02, 3.7], [2.0, 9.28, 2.42], [7.37, 5.68, 5.74], [10.44, 10.68, 10.01], [7.16, 3.58, 7.35], [1.05, 3.4, 6.45], [6.93, 8.44, 8.26], [8.24, 9.69, 10.83], [7.84, 4.48, 1.79], [6.45, 0.91, 2.25], [4.64, 3.57, 4.41], [4.06, 10.64, 1.4], [0.95, 1.05, 6.81], [4.5, 7.67, 3.14], [1.23, 3.87, 0.59], [5.61, 6.49, 7.74], [5.0, 10.09, 6.53], [3.05, 5.5, 3.37], [1.59, 0.45, 0.79], [10.07, 4.62, 2.59], [4.28, 3.77, 1.86], [1.91, 6.5, 0.41], [6.07, 1.44, 5.46], [10.84, 2.51, 8.51], [6.23, 9.36, 2.3], [1.27, 7.6, 9.01], [2.42, 2.25, 8.18]], "Si": [[1.16, 8.43, 3.49], [2.5, 0.86, 7.3], [6.08, 7.92, 3.04], [1.36, 7.86, 10.59], [4.31, 5.92, 6.91], [10.25, 10.83, 3.44], [5.28, 10.73, 2.46], [9.66, 9.17, 10.25], [7.99, 7.06, 5.14], [4.51, 10.0, 8.12], [2.05, 4.99, 10.74], [8.46, 8.7, 7.69], [10.87, 0.53, 0.56], [8.75, 5.47, 9.68], [4.85, 0.4, 5.45], [7.09, 5.7, 1.08], [0.1, 4.7, 6.19], [7.14, 2.93, 8.97], [2.57, 10.08, 1.14], [3.52, 6.83, 4.14], [10.46, 5.92, 3.52], [1.56, 6.28, 8.17], [8.1, 4.85, 6.93], [3.56, 3.93, 3.33]]}}, "density": {"method": "The volume that VASP's r²SCAN+rVV10 gave after the learned potential's quench.", "known_error": "It was 4% from the measured density (root mean square) in 45 oxide glasses and dense films.", "g_per_cm3": 2.5}, "thermal_conductivity": {"method": "Calculated by the harmonic theory of Allen and Feldman, in r²SCAN+rVV10 without spin, by our plane-wave PAW DFT code. That relaxed the cell's atoms again at its volume, to 0.003 eV/Å, and found its force constants by perturbation theory, at 500 eV and Γ. They were interpolated to 4×4×4 wavevectors, with the long-ranged forces of the Born charges. A mode's diffusivity sums its couplings to the others by the heat flux, and we gave that sum's delta function a Gaussian's standard deviation of 1.5 meV, which is four spacings of the lower half of the modes. The modes have Bose–Einstein statistics, and the structure is frozen at every temperature. Anharmonicity, the long free paths of sound waves, any electrons' heat and a film's interfaces are left out.", "known_error": "It usually reads low, and it failed its check on films. For about 55 bulk oxide glasses at room temperature, it gave a median 0.8 of the measured value, and 0.65 to 1.1 for eight in ten. About a quarter of those were measured as diffusivities, which we multiplied by our own heat capacities. For 19 oxide and nitride films the median was 0.8 too, but that range was 0.5 to 1.6, and it predicted the changes between one laboratory's films no better than assuming none. In–Zn and In–Ga–Zn oxides read 0.45 to 0.75, and no oxide of Hf or Zr could be checked. Other temperatures are nearly unchecked, and the cold values can be much lower still, as Si₃N₄'s was at 100 K.", "at_300_k_w_per_m_k": 0.864, "along_x_y_and_z_at_300_k_w_per_m_k": [0.977, 0.829, 0.785], "by_temperature_w_per_m_k": {"100 K": 0.423, "150 K": 0.596, "200 K": 0.716, "250 K": 0.801, "300 K": 0.864, "400 K": 0.948, "500 K": 1.0, "600 K": 1.03}}, "dielectric_response": {"method": "Perturbation theory in r²SCAN+rVV10 by our DFT code, on a shifted 2×2×2 mesh, with the ions' part from the harmonic modes at Γ. One soft mode can dominate that part in a cell.", "known_error": "These weren't themselves checked against measurements. In 356 oxide cells both constants were a median 2% above those of a method in VASP, whose static constant erred by about 25% against measured oxides. That one was 1.6 to 1.8 times too high for five of nine films with much La or Zr, and only 0.4 to 0.6 of the four highest measured constants, those of Nb₂O₅, SrTa₂O₆, LaLuO₃ and a bismuth borate.", "electronic_dielectric_constant": 2.36, "static_dielectric_constant": 5.08, "mean_born_charges_e": {"B": 2.23, "Mg": 2.02, "O": -1.63, "Si": 3.14}}, "run_times": ["r²SCAN+rVV10 relaxation, perturbation theory with a field and Allen–Feldman sums in our DFT code (100 atoms): 411 s on 16 vCPUs (AMD EPYC)."]}